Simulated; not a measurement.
{"formula": "Mn3Co3Si2", "space_group": "R3m", "property": "relaxed structure and formation energy", "method": {"name": "r²SCAN", "program": "dft", "known_error": "On magnetic metals in our tests, it missed measured formation enthalpies by 0.08 eV per atom and volumes by 2% on average. Its competing phases and elements may have used one too. Put on one zero, their energies agreed within 0.13 meV per atom in nine of ten, but about one magnetic run in fifty ended in another state."}, "notes": ["A learned potential took the relaxation's first steps, and DFT finished it. No distortion of lower symmetry was looked for, except any that an order of spins or orbitals brings, so the crystal may be unstable against one.", "The hull is built from a list of measured and predicted phases of these elements, in the same method. Most of those were relaxed by a learned potential and then loosely by DFT, which in a few left the potential's cell as it was.", "In our tests the cohesive energies of 22 transition metals missed by 0.4 eV per atom on average, and a compound carries its elements' errors in proportion.", "The states at the Fermi level are averaged over about 0.1 eV.", "A label such as Mn1 counts that element's sites, in the structure's order.", "The formation energy is relative to antiferromagnetic δ-Mn (lower in r²SCAN than its usual form), ferromagnetic fcc Co (lower in r²SCAN than its usual form) and diamond Si.", "Our list of phases has no other structure of this formula, so none was compared.", "r²SCAN puts the magnetic metals Cr, Fe and Co too low in energy beside many of their compounds, so one that has been made can seem unstable, most of all where that element is among its competing phases. In our tests, the formation energies of CoSb, Co₂P, Zr₂Co, HfCo₂, FeGe, FeSi and Cr₃Si lay about 0.1 to 0.2 eV per atom above measured ones, but those of Pt's alloys with Cr or Fe (CrPt₃, FePt, FePt₃ and Fe₃Pt) lay about as far below.", "r²SCAN can give a metal moments that are too large, or that the real one lacks, and can choose the wrong order.", "r²SCAN's large moments on Mn made several metals' volumes over 5% too large in our tests."], "structure": {"cell": {"a": 3.99, "c": 19.508}, "sites": [["Mn", "3a", 0, 0, 0], ["Mn", "3a", 0, 0, 0.1271], ["Mn", "3a", 0, 0, 0.5027], ["Co", "3a", 0, 0, 0.3778], ["Co", "3a", 0, 0, 0.6255], ["Co", "3a", 0, 0, 0.8748], ["Si", "3a", 0, 0, 0.254], ["Si", "3a", 0, 0, 0.748]], "relaxed_in": "r²SCAN", "before_relaxation": {"source": "a guess, made by putting other elements into another crystal's structure, and relaxing or resizing it with learned potentials", "space_group": "R3m", "cell": {"a": 3.976, "c": 19.487}, "sites": [["Mn", "3a", 0, 0, 0], ["Mn", "3a", 0, 0, 0.1267], ["Mn", "3a", 0, 0, 0.5013], ["Co", "3a", 0, 0, 0.3775], ["Co", "3a", 0, 0, 0.6247], ["Co", "3a", 0, 0, 0.8741], ["Si", "3a", 0, 0, 0.2542], ["Si", "3a", 0, 0, 0.7469]]}}, "values": {"formation_energy_eV_per_atom": -0.415, "energy_above_hull_meV_per_atom": 23, "cohesive_energy_eV_per_atom": 4.57, "band_gap_eV": 0.0, "states_at_fermi_level_per_eV_per_atom": 0.32, "unenhanced_sommerfeld_coefficient_mJ_per_K2_per_mol_of_atoms": 0.75, "density_g_per_cm3": 7.37, "volume_Å3_per_atom": 11.2, "magnetic_order": "ferrimagnetic", "kind_of_order_is_decided_in_this_method": true, "net_moment_μB_per_formula_unit": 8.0, "dimensions_of_bonding": 3, "is_polar": true, "nearest_neighbours_Å": {"Co–Si": 2.39, "Mn–Co": 2.4, "Mn–Mn": 2.45}, "neighbours": {"Mn1": "7 Co (4 at 2.44 and 3 at 2.46 Å), 1 Mn at 2.48 Å and 6 Si (3 at 2.78 and 3 at 2.80 Å)", "Mn2": "4 Mn (3 at 2.45 and 1 at 2.48 Å), 4 Si (3 at 2.47 and 1 at 2.48 Å) and 6 Co (3 at 2.79 and 3 at 2.81 Å)", "Mn3": "5 Co (1 at 2.40, 3 at 2.42 and 1 at 2.44 Å), 3 Mn at 2.45 Å and 6 Si (3 at 2.83 and 3 at 2.87 Å)", "Co1": "4 Si at 2.41 Å, 7 Mn (1 at 2.44, 3 at 2.46 and 3 at 2.81 Å) and 3 Co at 2.84 Å", "Co2": "4 Si (1 at 2.39 and 3 at 2.42 Å), 4 Mn (1 at 2.40 and 3 at 2.44 Å) and 6 Co (3 at 2.83 and 3 at 2.84 Å)", "Co3": "7 Mn (3 at 2.42, 1 at 2.44 and 3 at 2.79 Å), 4 Si at 2.47 Å and 3 Co at 2.83 Å", "Si1": "7 Co (1 at 2.41, 3 at 2.42 and 3 at 2.47 Å) and 7 Mn (1 at 2.48, 3 at 2.78 and 3 at 2.83 Å)", "Si2": "5 Co (1 at 2.39, 3 at 2.41 and 1 at 2.47 Å) and 9 Mn (3 at 2.47, 3 at 2.80 and 3 at 2.87 Å)"}, "shortest_distances_of_other_pairs_Å": {"Si–Si": 3.89}, "lowest_mixture_of_other_formulas": [{"formula": "Co2MnSi", "space_group": "Fm-3m", "share_of_atoms": 0.75, "formation_energy_eV_per_atom": -0.49, "structure_is_from": "the Materials Project"}, {"formula": "Mn3Si", "space_group": "I4/mmm", "share_of_atoms": 0.25, "formation_energy_eV_per_atom": -0.283, "structure_is_from": "our own calculations"}], "energy_above_that_mixture_meV_per_atom": 23}, "notes_on_the_results": {"notes": ["The relaxed crystal is itself among the listed phases, one built by analogy with a form of Fe₃Co₃Si₂."]}, "run_times": {"relaxation_and_ground_state": ["The learned potential PET-OMat, first guess at the structure, which DFT may not use (8 atoms): 10 s on 4 vCPUs (AMD EPYC).", "r²SCAN single point, 29 runs (8 atoms, spin-polarised): from 25 s to 4.1 min (both of those: 500 k-points, light settings) on 4 vCPUs (AMD EPYC), summing to 56 min.", "r²SCAN single point, 17 runs (16 atoms, spin-polarised, light settings): from 25 s to 5.3 min (both of those: 256 k-points) on 16 vCPUs (AMD EPYC), summing to 49 min.", "r²SCAN relaxation, 2 runs (8 atoms, 500 k-points, spin-polarised): 15 s (6 steps) and 16 s (7 steps) on 16 vCPUs (AMD EPYC).", "r²SCAN single point, 6 runs (8 atoms, spin-polarised, light settings): from 11 s to 21 s (both of those: 500 k-points) on 4 vCPUs (AMD EPYC), summing to 91 s.", "r²SCAN single point, 7 runs (spin-polarised): from 9 s (16 atoms, 256 k-points, light settings) to 20 s (16 atoms, 250 k-points, light settings) on 16 vCPUs (AMD EPYC), summing to 96 s.", "r²SCAN single point with band energies, 2 runs (8 atoms, 1,323 k-points, spin-polarised): 17 s (bands at 9 k-points) and 25 s (bands at 266 k-points) on 16 vCPUs (AMD EPYC).", "Together these used 18 vCPU-hours."]}}